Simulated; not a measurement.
{"formula": "Sc2MgIr2", "space_group": "Immm", "property": "Mössbauer parameters", "of": {"nucleus": "193Ir"}, "method": {"name": "r²SCAN", "program": "dft", "known_error": "These runs use's own PAW data, which differ from the ground state's."}, "notes": ["Spin–orbit coupling is left out, which can move the gradients at and beside Ir. In our tests it moved some heavy elements' by next to nothing, and Bi's in Bi₂Se₃ by over half."], "structure": {"cell": {"a": 4.215, "b": 5.731, "c": 7.552}, "sites": [["Sc", "4i", 0, 0, 0.2957], ["Mg", "2b", 0, 0.5, 0.5], ["Ir", "4g", 0, 0.2745, 0]], "relaxed_in": "r²SCAN", "starting_structure": "a calculated one from the Alexandria database"}, "values": {"sites": {"Ir": {"isomer_shift_mm_per_s": 1.76, "quadrupole_splitting_mm_per_s": -5.72, "Vzz_1e21_V_per_m2": -36.1, "asymmetry": 0.41, "Vzz_axis": "along b (towards a neighbouring Ir)"}}}, "ground_state": {"method": "r²SCAN", "program": "dft", "energy_above_hull_meV_per_atom": 92, "magnetic_order": "none"}, "notes_on_the_results": {"notes": ["The parameters are for atoms at rest. Velocities are for the γ ray of 73 keV. The splitting has the sign of eQVzz, for the ground level's tabulated quadrupole moment Q of +751 mb (Stone, IAEA, INDC(NDS)-0833, 2021).", "By Löwdin's projections in the DFT code, Ir's d orbitals hold 8.33 electrons, and dxy + dx²−y² − (dxz + dyz)/2 − dz² is +0.14, with z along the axis of Vzz. These counts move charge from anions to cations, so they compare only between sites with like neighbours, and to about 0.03 electron. A positive imbalance makes Vzz more positive, but uneven p orbitals, which aren't counted, often outweigh it.", "The isomer shift is against Ir metal, from the density at the nucleus by a straight line that is fitted to the measured shifts of 7 sites. So few sites make the known error itself unsure, and five of them are complex ions, which we calculated in salts of our own choice."]}, "run_times": {"this_property": ["r²SCAN single point with electric field gradients (5 atoms, 4,800 k-points): 1.8 min on 4 vCPUs (Intel Xeon).", "r²SCAN single point with electric field gradients on a coarser k-mesh as a check (5 atoms, 2,025 k-points): 37 s on 4 vCPUs (Intel Xeon).", "r²SCAN single point (5 atoms, 1,152 k-points): 20 s on 4 vCPUs (AMD EPYC).", "Together these used 11 vCPU-minutes."]}}